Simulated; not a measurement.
{"formula": "Ba3Au4In4", "space_group": "Immm", "property": "Bader charges", "method": {"name": "r²SCAN, with Bader's analysis of the density", "program": "our DFT code", "known_error": "In our tests on over 100 crystals, our DFT code's and VASP's mean charges of an element differed by 0.01 e in the median, and by about 0.3 e at most, in perchlorates, where our DFT code's match a calculation with all the electrons."}, "notes": ["Sites are numbered by element in the order of the structure's list, and are given only where an element's atoms differ by 0.05 e or more.", "A Bader charge is not an oxidation state: in a salt it's usually smaller, and in an alloy it also counts how the atoms share the space.", "Our own script averages the atoms' charges, and gives any maximum of the density on a bond between two like atoms of a non-metal or metalloid to those atoms.", "Electrons between the atoms, as in an electride, count as an atom's unless the density has a maximum there.", "The values leave out spin–orbit coupling."], "caution": "The crystal's structure or ground state is in some doubt; see the notes after the results.", "structure": {"cell": {"a": 4.629, "b": 4.776, "c": 28.913}, "sites": [["Ba", "2a", 0, 0, 0], ["Ba", "4j", 0.5, 0, 0.3516], ["Au", "4i", 0, 0, 0.451], ["Au", "4j", 0.5, 0, 0.1943], ["In", "4i", 0, 0, 0.2507], ["In", "4j", 0.5, 0, 0.0984]], "relaxed_in": "r²SCAN", "starting_structure": "a calculated one from the Alexandria database"}, "values": {"mean_charges_e": {"Ba": 1.3, "Au": -1.1, "In": 0.12}, "charges_of_unlike_sites_e": {"Au1": -0.99, "Au2": -1.21, "In1": 0.31, "In2": -0.07}, "mean_basin_volumes_Å3": {"Ba": 28.3, "Au": 32.1, "In": 26.6}}, "ground_state": {"method": "r²SCAN", "program": "our DFT code", "energy_above_hull_meV_per_atom": 24, "magnetic_order": "none"}, "notes_on_the_results": {"notes": ["The remaining notes are on the crystal's structure and ground state.", "Another structure of this formula, one from Alexandria in space group Immm too but with its atoms arranged differently, lies 9 meV per atom below the crystal."]}, "run_times": {"this_property": ["Our DFT code, r²SCAN single point with Bader charges (11 atoms, 288 k-points): 46 s on 4 vCPUs (AMD EPYC)."]}}